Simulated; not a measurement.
{"formula": "Ba2Mg3Ga2", "space_group": "C2/m", "property": "orbital make-up of the electronic states", "method": {"name": "r²SCAN, with Löwdin's projections of the states", "program": "our DFT code", "known_error": "In our tests on 61 crystals, our DFT code and VASP agreed within 0.05 eV on a centre and 1 point on a share nine times in ten, but another choice of orbitals often changes a share by 10 to 60% of itself, and typically moves a centre by 0.1 eV, or by 0.3 for an early metal's d and 0.7 for a metal's p."}, "notes": ["Our DFT code projects the states on free atoms' orbitals, made orthogonal by Löwdin's method, and our own script averages over energy, so counts and shares are approximate.", "A shell's centre is the mean energy of the middle 80% of its filled states, over all its element's atoms, and its marks are the means around their 10% and 90% points. Its count includes its share of the bonds, so a formally empty shell has one too.", "Energies are from the Fermi level, and states are counted down to −17 eV. A shell may have gaps between its marks, so its centre is a mean and needn't be a level. Weight in a distant band can pull a mark far out, and the centre too.", "Densities of states are of both spins, and are converged to about 5%, except beside narrow peaks and in dips. Those at the Fermi level are averaged over about 0.1 eV, so beside a steep edge they take in its tail.", "The rest of the states lies in shells that aren't named, such as most elements' outer s, or in no orbital, as between the atoms. Most metals' empty p shells aren't projected on, so their neighbours' counts and shares take in part of that weight.", "The empty d shell of Ba is projected on for the shares, and not for the counts.", "The d shell of Ba is wide enough to take in part of the neighbours' states, so its weight at the Fermi level can be too high.", "These states are calculated without spin–orbit coupling, which would split Ba 5p."], "structure": {"cell": {"a": 11.806, "b": 4.769, "c": 7.672, "beta": 102}, "sites": [["Ba", "4i", 0.3883, 0, 0.6294], ["Mg", "2a", 0, 0, 0], ["Mg", "4i", 0.3053, 0, 0.1007], ["Ga", "4i", 0.1208, 0, 0.7373]], "relaxed_in": "r²SCAN", "starting_structure": "a calculated one from the Alexandria database"}, "values": {"filled_shells": {"Ba 5p": {"electrons_per_atom": 6.0, "centre_eV": -14.1, "lower_mark_eV": -14.5, "upper_mark_eV": -13.8}, "Ga 4s": {"electrons_per_atom": 1.7, "centre_eV": -5.82, "lower_mark_eV": -6.8, "upper_mark_eV": -2.6}, "Ga 4p": {"electrons_per_atom": 3.6, "centre_eV": -1.41, "lower_mark_eV": -3.4, "upper_mark_eV": -0.3}}, "states_at_the_fermi_level_per_eV_per_atom": 0.46, "mean_states_per_eV_per_atom_in_ranges_from_the_fermi_level": {"−1.5 to 0 eV": 0.62, "−0.3 to 0 eV": 0.51, "0 to 0.3 eV": 0.46, "0 to 1.5 eV": 0.51}, "shares_at_the_fermi_level_percent": {"Ba 5d": 40, "Ga 4p": 34, "Ga 4s": 1, "the rest": 25}, "states_at_the_fermi_level_per_eV_per_atom_of_its_element": {"Ba 5d": 0.65, "Ga 4s": 0.017, "Ga 4p": 0.55}}, "ground_state": {"method": "r²SCAN", "program": "our DFT code", "energy_above_hull_meV_per_atom": 45, "magnetic_order": "none"}, "notes_on_the_results": {"notes": ["Within 1.5 eV of the Fermi level the density of states, per eV and atom and averaged over about 0.1 eV, is highest (0.98) at −0.65 eV. It stays above half of that from −1.28 to −0.12 eV. Within 1.5 eV of the Fermi level it is lowest (0.25) at the lower end of that range."]}, "run_times": {"this_property": ["Our DFT code, r²SCAN single point with density of states, 2 runs (7 atoms, 320 k-points, 2,025-point k-mesh for the density of states): 31 to 38 s each on 16 vCPUs (AMD EPYC).", "Of these, the runs added for the analysis of the shells (methods run: r²SCAN) used 10 vCPU-minutes.", "Of these, the runs added for the analysis of the Fermi level (methods run: r²SCAN) used 8.3 vCPU-minutes.", "A calculation may also rest on runs that weren't added for it."]}}